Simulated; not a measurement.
{"formula": "Ca3Pt4Si4", "space_group": "Immm", "property": "surface energy and work function", "of": {"face": "(0 1 1)", "termination": "half a plane of Ca, with Ca at 0.60 Å and Pt at 1.03 Å beneath it as cut"}, "method": {"name": "r²SCAN on a slab", "program": "dft", "known_error": "In our r²SCAN tests, work functions were 0.2 eV too low on average and up to 0.7 (37 faces of 16 crystals), and five elements' mean surface energies within 21% of measurement; compounds' are untested."}, "notes": ["The surface stress is rough: in our test on one face of a metal, it went from 0.8 to 1.9 N/m with the mesh and the thickness.", "The cut leaves half of one plane on each side, and a face that ends in a whole plane can have very different values.", "The cut breaks 19.8 Ca–Si (3.12 to 3.23 Å), 15.8 Ca–Pt (3.17 to 3.37 Å), 4.0 Pt–Pt (2.97 Å) and 4.0 Pt–Si (2.44 Å) bonds per nm², for the two new faces together.", "The slab is bare and stoichiometric. A learned potential (PET-OMat) chose its cut and starting positions, from which r²SCAN relaxed it. A reconstruction may have been missed, and no other thickness was tried.", "The values leave out spin–orbit coupling."], "values": {"surface_energy_J_per_m2": 1.03, "work_function_eV": 2.76, "tensile_surface_stress_averaged_over_directions_N_per_m": 1.0, "outer_atoms_move_out_from_slab_middle_A": {"Ca": -0.13}}, "structure": {"cell": {"a": 4.152, "b": 4.245, "c": 23.941}, "sites": [["Ca", "2a", 0, 0, 0], ["Ca", "4j", 0.5, 0, 0.144], ["Pt", "4i", 0, 0, 0.2467], ["Pt", "4j", 0.5, 0, 0.4018], ["Si", "4i", 0, 0, 0.4512], ["Si", "4j", 0.5, 0, 0.3033]], "relaxed_in": "r²SCAN", "starting_structure": "a calculated one from the Alexandria database", "slab": {"atoms": 66, "thickness_A": 12.5, "surface_cell": {"a": 8.3, "b": 12.33, "gamma": 80.3}}}, "ground_state": {"method": "r²SCAN", "program": "dft", "energy_above_hull_meV_per_atom": 18, "magnetic_order": "none"}, "notes_on_the_results": {"notes": ["Another cut of this face gives 1.09 J/m², as the mean of its two sides."]}, "run_times": {"this_property": ["The learned potential PET-OMat, first guess at the structure, which DFT may not use (11 atoms): 8 s on 4 vCPUs (Intel Xeon).", "The learned potential PET-OMat, screening and relaxations of candidate slabs, 3 runs (at most 112 atoms): from 59 s (1 face) to 6.4 min (15 faces) on 16 vCPUs (AMD EPYC), summing to 8.7 min.", "r²SCAN relaxation in a fixed cell, 4 runs (cell with vacuum): from 49 s (33 atoms, 27 k-points, 6 steps) to 2.2 min (66 atoms, 15 k-points, 6 steps) on 16 vCPUs, summing to 5.7 min.", "r²SCAN single point, 8 runs: from 23 s (11 atoms, 1,302 k-points) to 3.3 min (33 atoms, 70 k-points, cell with vacuum) on 16 vCPUs, summing to 15 min.", "Together these used 7.8 vCPU-hours.", "These runs were for 4 cuts of its faces together."]}}